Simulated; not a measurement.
{"material": "amorphous Ho₀.₇Hf₀.₃O₁.₆₅ on 4H-SiC", "family": "amorphous insulators on GaN and silicon carbide", "design": {"channel": "4H-SiC", "host": "Ho", "guest": "Hf", "share": 0.3, "nitrogen": 0}, "what": "one periodic stack of partly crystallised Ho₀.₇Hf₀.₃O₁.₆₅ and 4H-SiC(0001), with two interfaces", "formula": "Hf10Ho24C120H24O68Si120", "method": "Quenched from the melt with the learned potential PET-MAD, and partly relaxed in r²SCAN (our DFT code) with the channel's inner planes held. The barriers use this stack's line-up, HSE06 edges for the channel, and dielectric-dependent PBE0 edges for the vibrating glass. The channel is two mirrored halves, whose backs are capped with hydrogen and face each other across a gap.", "check_against_measurements": {"summary": "Barriers for holes were compared with 18 photoemission values from three groups, mostly of simple oxides on GaN. A change of insulator within one group's values was 0.63 eV off, against 1.03 eV for predicting no change, but among the metal oxides alone it was hardly better than predicting no change. Barriers for electrons failed the same check (1.6 eV off, no better than no change), and oxynitrides, the interface's own dipole and the other properties are unchecked.", "properties": {"barrier for holes": {"bar": "missed, with an error in a change of 0.63 eV, where 0.5 was allowed and predicting no change gives 1.03", "least_change_taken_as_resolved": "0.65 eV"}}, "failed": {"barrier for electrons": "an error in a change of 1.63 eV, against a bar of 0.50 and 1.60 for predicting no change"}}, "known_limit": "Against 12 measured cases on GaN and SiC, ten of this method's conduction edges were within about 0.8 eV, as often high as low. MgO's was about 3 eV too low, and that of an oxide of Al and Ti 1.5 eV too high. So a change in the barrier for electrons between insulators was no better than predicting none. Where our DFT code holds a lanthanide's 4f shell in the core, it uses pslibrary's PAW files with an added f projector. That projector was set by agreement with VASP, so a repeat in VASP isn't wholly independent.", "caveats": ["The learned potential treated Ho as Y. DFT has Ho with its 4f shell in the core, so the edges leave out any 4f levels.", "By our own rule, a cell is partly crystallised if its cations' strongest Bragg peak is over half a perfect crystal's. Glassy ones have 0.15 to 0.4 of it, and some lie between.", "The hybrid's gaps of these glasses can miss those of real films by about 2 eV either way. Silica's is 9.9 eV against a measured 8.9 (Afanas'ev and Stesmans, 2000), and MgO's barriers on GaN are 2.3 eV for holes and 0.1 for electrons, against a measured 1.2 and 2.8 (Supardan and colleagues, 2019)."], "quench_ps": 13.8, "partly_crystallised": true, "strongest_bragg_peak_of_the_cations": 0.675, "barriers_ev": {"electrons": 0.384, "holes": 2.287}, "r2scan_gap_at_one_k_point_ev": 2.61, "largest_force_left_ev_angstrom": 0.357, "structure_from_learned_potential": {"lattice_angstrom": [[9.228, 5.328, 0.0], [-9.228, 5.328, 0.0], [0.0, 0.0, 44.539]], "sites_fractional": [["Si", 0.006, 0.5045, 0.6153], ["Si", 0.1673, 0.8331, 0.6168], ["Si", 0.9948, 0.0005, 0.6142], ["Si", 0.1601, 0.3312, 0.6165], ["Si", 0.3353, 0.6701, 0.6159], ["Si", 0.33, 0.1691, 0.6167], ["Si", 0.4959, 0.4989, 0.6152], ["Si", 0.6664, 0.8286, 0.6154], ["Si", 0.5023, 0.0015, 0.6145], ["Si", 0.6621, 0.3318, 0.6156], ["Si", 0.8329, 0.6659, 0.6169], ["Si", 0.8309, 0.171, 0.6142], ["C", 0.1694, 0.6705, 0.6012], ["C", 0.3324, 0.0017, 0.6027], ["C", 0.164, 0.167, 0.6017], ["C", 0.3287, 0.499, 0.6022], ["C", 0.5018, 0.8337, 0.6012], ["C", 0.4966, 0.3327, 0.6014], ["C", 0.6664, 0.6634, 0.6013], ["C", 0.8292, 0.0008, 0.6011], ["C", 0.6651, 0.1686, 0.6004], ["C", 0.8336, 0.4997, 0.6026], ["C", 0.9996, 0.8334, 0.6024], ["C", 0.9994, 0.3352, 0.6008], ["Si", 0.1673, 0.6676, 0.5589], ["Si", 0.3328, 0.0002, 0.5594], ["Si", 0.1666, 0.1671, 0.559], ["Si", 0.3321, 0.4997, 0.5593], ["Si", 0.5003, 0.8332, 0.5588], ["Si", 0.4993, 0.333, 0.559], ["Si", 0.6667, 0.6659, 0.5589], ["Si", 0.8322, 0.0, 0.5586], ["Si", 0.6664, 0.1671, 0.5584], ["Si", 0.8332, 0.5, 0.5594], ["Si", 0.9999, 0.833, 0.5592], ["Si", 0.0003, 0.3339, 0.5586], ["C", 0.1667, 0.5, 0.5447], ["C", 0.3333, 0.8333, 0.5447], ["C", 0.1667, 1.0, 0.5447], ["C", 0.3333, 0.3333, 0.5447], ["C", 0.5, 0.6667, 0.5447], ["C", 0.5, 0.1667, 0.5447], ["C", 0.6667, 0.5, 0.5447], ["C", 0.8333, 0.8333, 0.5447], ["C", 0.6667, 1.0, 0.5447], ["C", 0.8333, 0.3333, 0.5447], ["C", 0.0, 0.6667, 0.5447], ["C", 0.0, 0.1667, 0.5447], ["Si", 0.1667, 0.5, 0.5022], ["Si", 0.3333, 0.8333, 0.5022], ["Si", 0.1667, 1.0, 0.5022], ["Si", 0.3333, 0.3333, 0.5022], ["Si", 0.5, 0.6667, 0.5022], ["Si", 0.5, 0.1667, 0.5022], ["Si", 0.6667, 0.5, 0.5022], ["Si", 0.8333, 0.8333, 0.5022], ["Si", 0.6667, 1.0, 0.5022], ["Si", 0.8333, 0.3333, 0.5022], ["Si", 0.0, 0.6667, 0.5022], ["Si", 0.0, 0.1667, 0.5022], ["C", 0.1667, 0.6667, 0.4881], ["C", 0.3333, 0.0, 0.4881], ["C", 0.1667, 0.1667, 0.4881], ["C", 0.3333, 0.5, 0.4881], ["C", 0.5, 0.8333, 0.4881], ["C", 0.5, 0.3333, 0.4881], ["C", 0.6667, 0.6667, 0.4881], ["C", 0.8333, 0.0, 0.4881], ["C", 0.6667, 0.1667, 0.4881], ["C", 0.8333, 0.5, 0.4881], ["C", 0.0, 0.8333, 0.4881], ["C", 0.0, 0.3333, 0.4881], ["Si", 0.1667, 0.6667, 0.4457], ["Si", 0.3333, 0.0, 0.4457], ["Si", 0.1667, 0.1667, 0.4457], ["Si", 0.3333, 0.5, 0.4457], ["Si", 0.5, 0.8333, 0.4457], ["Si", 0.5, 0.3333, 0.4457], ["Si", 0.6667, 0.6667, 0.4457], ["Si", 0.8333, 0.0, 0.4457], ["Si", 0.6667, 0.1667, 0.4457], ["Si", 0.8333, 0.5, 0.4457], ["Si", 0.0, 0.8333, 0.4457], ["Si", 0.0, 0.3333, 0.4457], ["C", 1.0, 0.5, 0.4317], ["C", 0.1667, 0.8333, 0.4317], ["C", 0.0, 0.0, 0.4317], ["C", 0.1667, 0.3333, 0.4317], ["C", 0.3333, 0.6667, 0.4317], ["C", 0.3333, 0.1667, 0.4317], ["C", 0.5, 0.5, 0.4317], ["C", 0.6667, 0.8333, 0.4317], ["C", 0.5, 1.0, 0.4317], ["C", 0.6667, 0.3333, 0.4317], ["C", 0.8333, 0.6667, 0.4317], ["C", 0.8333, 0.1667, 0.4317], ["Si", 1.0, 0.5, 0.3892], ["Si", 0.1667, 0.8333, 0.3892], ["Si", 0.0, 0.0, 0.3892], ["Si", 0.1667, 0.3333, 0.3892], ["Si", 0.3333, 0.6667, 0.3892], ["Si", 0.3333, 0.1667, 0.3892], ["Si", 0.5, 0.5, 0.3892], ["Si", 0.6667, 0.8333, 0.3892], ["Si", 0.5, 1.0, 0.3892], ["Si", 0.6667, 0.3333, 0.3892], ["Si", 0.8333, 0.6667, 0.3892], ["Si", 0.8333, 0.1667, 0.3892], ["C", 0.1667, 0.6667, 0.375], ["C", 0.3333, 0.0, 0.375], ["C", 0.1667, 0.1667, 0.375], ["C", 0.3333, 0.5, 0.375], ["C", 0.5, 0.8333, 0.375], ["C", 0.5, 0.3333, 0.375], ["C", 0.6667, 0.6667, 0.375], ["C", 0.8333, 0.0, 0.375], ["C", 0.6667, 0.1667, 0.375], ["C", 0.8333, 0.5, 0.375], ["C", 0.0, 0.8333, 0.375], ["C", 0.0, 0.3333, 0.375], ["H", 0.1667, 0.6667, 0.351], ["H", 0.3333, 0.0, 0.351], ["H", 0.1667, 0.1667, 0.351], ["H", 0.3333, 0.5, 0.351], ["H", 0.5, 0.8333, 0.351], ["H", 0.5, 0.3333, 0.351], ["H", 0.6667, 0.6667, 0.351], ["H", 0.8333, 0.0, 0.351], ["H", 0.6667, 0.1667, 0.351], ["H", 0.8333, 0.5, 0.351], ["H", 0.0, 0.8333, 0.351], ["H", 0.0, 0.3333, 0.351], ["Si", 0.999, 0.5039, 0.0014], ["Si", 0.1665, 0.8327, 0.9985], ["Si", 0.0042, 0.9985, 0.9995], ["Si", 0.1663, 0.3438, 0.0002], ["Si", 0.3413, 0.673, 0.9999], ["Si", 0.3334, 0.1683, 0.9996], ["Si", 0.5001, 0.503, 0.9991], ["Si", 0.6729, 0.8413, 0.0005], ["Si", 0.5012, 0.0032, 0.9994], ["Si", 0.6655, 0.335, 0.0007], ["Si", 0.8354, 0.6708, 0.9986], ["Si", 0.8355, 0.1698, 0.0008], ["C", 0.1701, 0.6687, 0.0134], ["C", 0.3325, 0.0007, 0.0133], ["C", 0.1674, 0.1717, 0.0127], ["C", 0.3363, 0.5048, 0.0145], ["C", 0.5044, 0.8391, 0.0142], ["C", 0.4995, 0.3356, 0.0137], ["C", 0.6681, 0.6697, 0.0131], ["C", 0.8398, 0.0054, 0.014], ["C", 0.6682, 0.1688, 0.0142], ["C", 0.8319, 0.5029, 0.0141], ["C", 0.002, 0.8333, 0.0142], ["C", 0.9983, 0.3368, 0.0148], ["Si", 0.1675, 0.6673, 0.0563], ["Si", 0.3328, 0.9998, 0.0561], ["Si", 0.1668, 0.1675, 0.0559], ["Si", 0.3341, 0.5009, 0.0566], ["Si", 0.5006, 0.8342, 0.0565], ["Si", 0.4997, 0.3338, 0.0564], ["Si", 0.6669, 0.667, 0.056], ["Si", 0.8347, 0.0009, 0.0565], ["Si", 0.6668, 0.1668, 0.0566], ["Si", 0.8329, 0.5008, 0.0565], ["Si", 0.0004, 0.8332, 0.0563], ["Si", 0.9996, 0.3337, 0.057], ["C", 0.1667, 0.5, 0.0705], ["C", 0.3333, 0.8333, 0.0705], ["C", 0.1667, 1.0, 0.0705], ["C", 0.3333, 0.3333, 0.0705], ["C", 0.5, 0.6667, 0.0705], ["C", 0.5, 0.1667, 0.0705], ["C", 0.6667, 0.5, 0.0705], ["C", 0.8333, 0.8333, 0.0705], ["C", 0.6667, 1.0, 0.0705], ["C", 0.8333, 0.3333, 0.0705], ["C", 0.0, 0.6667, 0.0705], ["C", 0.0, 0.1667, 0.0705], ["Si", 0.1667, 0.5, 0.1131], ["Si", 0.3333, 0.8333, 0.1131], ["Si", 0.1667, 1.0, 0.1131], ["Si", 0.3333, 0.3333, 0.1131], ["Si", 0.5, 0.6667, 0.1131], ["Si", 0.5, 0.1667, 0.1131], ["Si", 0.6667, 0.5, 0.1131], ["Si", 0.8333, 0.8333, 0.1131], ["Si", 0.6667, 1.0, 0.1131], ["Si", 0.8333, 0.3333, 0.1131], ["Si", 0.0, 0.6667, 0.1131], ["Si", 0.0, 0.1667, 0.1131], ["C", 0.1667, 0.6667, 0.1272], ["C", 0.3333, 0.0, 0.1272], ["C", 0.1667, 0.1667, 0.1272], ["C", 0.3333, 0.5, 0.1272], ["C", 0.5, 0.8333, 0.1272], ["C", 0.5, 0.3333, 0.1272], ["C", 0.6667, 0.6667, 0.1272], ["C", 0.8333, 0.0, 0.1272], ["C", 0.6667, 0.1667, 0.1272], ["C", 0.8333, 0.5, 0.1272], ["C", 0.0, 0.8333, 0.1272], ["C", 0.0, 0.3333, 0.1272], ["Si", 0.1667, 0.6667, 0.1696], ["Si", 0.3333, 0.0, 0.1696], ["Si", 0.1667, 0.1667, 0.1696], ["Si", 0.3333, 0.5, 0.1696], ["Si", 0.5, 0.8333, 0.1696], ["Si", 0.5, 0.3333, 0.1696], ["Si", 0.6667, 0.6667, 0.1696], ["Si", 0.8333, 0.0, 0.1696], ["Si", 0.6667, 0.1667, 0.1696], ["Si", 0.8333, 0.5, 0.1696], ["Si", 0.0, 0.8333, 0.1696], ["Si", 0.0, 0.3333, 0.1696], ["C", 1.0, 0.5, 0.1836], ["C", 0.1667, 0.8333, 0.1836], ["C", 0.0, 0.0, 0.1836], ["C", 0.1667, 0.3333, 0.1836], ["C", 0.3333, 0.6667, 0.1836], ["C", 0.3333, 0.1667, 0.1836], ["C", 0.5, 0.5, 0.1836], ["C", 0.6667, 0.8333, 0.1836], ["C", 0.5, 1.0, 0.1836], ["C", 0.6667, 0.3333, 0.1836], ["C", 0.8333, 0.6667, 0.1836], ["C", 0.8333, 0.1667, 0.1836], ["Si", 1.0, 0.5, 0.2261], ["Si", 0.1667, 0.8333, 0.2261], ["Si", 0.0, 0.0, 0.2261], ["Si", 0.1667, 0.3333, 0.2261], ["Si", 0.3333, 0.6667, 0.2261], ["Si", 0.3333, 0.1667, 0.2261], ["Si", 0.5, 0.5, 0.2261], ["Si", 0.6667, 0.8333, 0.2261], ["Si", 0.5, 1.0, 0.2261], ["Si", 0.6667, 0.3333, 0.2261], ["Si", 0.8333, 0.6667, 0.2261], ["Si", 0.8333, 0.1667, 0.2261], ["C", 0.1667, 0.6667, 0.2403], ["C", 0.3333, 0.0, 0.2403], ["C", 0.1667, 0.1667, 0.2403], ["C", 0.3333, 0.5, 0.2403], ["C", 0.5, 0.8333, 0.2403], ["C", 0.5, 0.3333, 0.2403], ["C", 0.6667, 0.6667, 0.2403], ["C", 0.8333, 0.0, 0.2403], ["C", 0.6667, 0.1667, 0.2403], ["C", 0.8333, 0.5, 0.2403], ["C", 0.0, 0.8333, 0.2403], ["C", 0.0, 0.3333, 0.2403], ["H", 0.1667, 0.6667, 0.2643], ["H", 0.3333, 0.0, 0.2643], ["H", 0.1667, 0.1667, 0.2643], ["H", 0.3333, 0.5, 0.2643], ["H", 0.5, 0.8333, 0.2643], ["H", 0.5, 0.3333, 0.2643], ["H", 0.6667, 0.6667, 0.2643], ["H", 0.8333, 0.0, 0.2643], ["H", 0.6667, 0.1667, 0.2643], ["H", 0.8333, 0.5, 0.2643], ["H", 0.0, 0.8333, 0.2643], ["H", 0.0, 0.3333, 0.2643], ["Ho", 0.4674, 0.1359, 0.6831], ["O", 0.6082, 0.6242, 0.754], ["Ho", 0.7794, 0.1403, 0.7425], ["O", 0.7067, 0.852, 0.9038], ["O", 0.263, 0.9582, 0.7939], ["O", 0.1284, 0.725, 0.903], ["Hf", 0.7079, 0.2518, 0.8052], ["O", 0.9385, 0.994, 0.8447], ["O", 0.6529, 0.3205, 0.6524], ["O", 0.8369, 0.6712, 0.6543], ["Ho", 0.1943, 0.6731, 0.6872], ["Ho", 0.5932, 0.5331, 0.8025], ["O", 0.7315, 0.079, 0.8165], ["O", 0.8405, 0.1773, 0.9624], ["Hf", 0.1046, 0.124, 0.8708], ["Hf", 0.948, 0.1402, 0.6819], ["O", 0.164, 0.8267, 0.6544], ["O", 0.2385, 0.0636, 0.8522], ["O", 0.9997, 0.9286, 0.9016], ["Ho", 0.0155, 0.8678, 0.6817], ["O", 0.082, 0.201, 0.9097], ["Ho", 0.5472, 0.2645, 0.8692], ["O", 0.6629, 0.3262, 0.9636], ["Ho", 0.5448, 0.8641, 0.6825], ["O", 0.4589, 0.6507, 0.7058], ["O", 0.5203, 0.8386, 0.7655], ["Hf", 0.344, 0.1677, 0.8123], ["O", 0.0051, 0.9799, 0.9628], ["O", 0.6675, 0.2402, 0.7138], ["O", 0.3592, 0.685, 0.963], ["Ho", 0.9652, 0.1669, 0.8089], ["O", 0.836, 0.6334, 0.8993], ["O", 0.673, 0.2474, 0.9088], ["O", 0.4132, 0.0236, 0.8965], ["O", 0.2764, 0.3974, 0.7352], ["O", 0.8371, 0.1887, 0.651], ["O", 0.3635, 0.1259, 0.731], ["Ho", 0.9822, 0.56, 0.7565], ["O", 0.4315, 0.2816, 0.9071], ["O", 0.0347, 0.7404, 0.8436], ["Ho", 0.5398, 0.6936, 0.9335], ["O", 0.774, 0.7787, 0.8023], ["O", 0.343, 0.684, 0.6526], ["O", 0.6663, 0.8105, 0.6519], ["O", 0.9542, 0.2912, 0.7098], ["O", 0.5133, 0.0078, 0.6511], ["Ho", 0.1771, 0.5815, 0.9313], ["O", 0.7584, 0.3904, 0.8416], ["O", 0.7278, 0.4325, 0.7752], ["O", 0.5345, 0.3964, 0.7058], ["O", 0.2249, 0.6589, 0.7486], ["Ho", 0.9356, 0.5462, 0.8715], ["O", 0.0263, 0.515, 0.6519], ["Ho", 0.2718, 0.8683, 0.8641], ["Ho", 0.3195, 0.3605, 0.6855], ["O", 0.3385, 0.1724, 0.9625], ["O", 0.1624, 0.371, 0.9644], ["O", 0.3725, 0.7491, 0.8451], ["Hf", 0.3973, 0.6091, 0.7514], ["O", 0.4105, 0.5786, 0.7978], ["O", 0.3701, 0.8947, 0.7046], ["Hf", 0.9991, 0.7823, 0.9302], ["O", 0.8989, 0.029, 0.7624], ["Hf", 0.8308, 0.3336, 0.9387], ["Ho", 0.0325, 0.8783, 0.8092], ["Ho", 0.3712, 0.9234, 0.7547], ["O", 0.9788, 0.0009, 0.6511], ["O", 0.4279, 0.3087, 0.7773], ["O", 0.9772, 0.424, 0.9065], ["O", 0.5099, 0.1413, 0.8277], ["Ho", 0.3504, 0.5236, 0.8517], ["O", 0.8445, 0.6774, 0.9619], ["O", 0.5862, 0.142, 0.7675], ["O", 0.156, 0.8186, 0.9617], ["O", 0.1323, 0.2966, 0.8465], ["O", 0.3395, 0.54, 0.9054], ["O", 0.975, 0.5877, 0.7095], ["O", 0.1431, 0.3149, 0.6538], ["Ho", 0.5665, 0.8295, 0.8149], ["O", 0.4862, 0.4946, 0.6518], ["O", 0.5878, 0.6614, 0.847], ["O", 0.988, 0.5019, 0.9642], ["Hf", 0.8067, 0.8073, 0.7558], ["O", 0.7594, 0.0074, 0.7035], ["Ho", 0.2929, 0.328, 0.9332], ["Ho", 0.8776, 0.021, 0.9319], ["Hf", 0.5629, 0.3088, 0.7442], ["O", 0.6874, 0.8598, 0.9642], ["O", 0.9667, 0.7603, 0.7654], ["Ho", 0.6502, 0.6224, 0.6867], ["O", 0.491, 0.5036, 0.9621], ["O", 0.5021, 0.0154, 0.9631], ["O", 0.1026, 0.1076, 0.703], ["O", 0.328, 0.1786, 0.654], ["O", 0.9067, 0.3161, 0.7815], ["O", 0.1416, 0.1239, 0.7963], ["Hf", 0.4775, 0.1426, 0.933], ["Ho", 0.8435, 0.3857, 0.6814], ["O", 0.4433, 0.3607, 0.8381], ["Ho", 0.1941, 0.1768, 0.7482], ["Ho", 0.7973, 0.7827, 0.8698], ["O", 0.8368, 0.7866, 0.7118]]}, "structure_after_r2scan": {"lattice_angstrom": [[9.228, 5.328, 0.0], [-9.228, 5.328, 0.0], [0.0, 0.0, 44.539]], "sites_fractional": [["Si", 0.005, 0.5012, 0.6155], ["Si", 0.1677, 0.8306, 0.6167], ["Si", 0.9957, 0.9984, 0.6139], ["Si", 0.1623, 0.3294, 0.6167], ["Si", 0.3358, 0.667, 0.6161], ["Si", 0.3323, 0.1665, 0.6167], ["Si", 0.4976, 0.4966, 0.6155], ["Si", 0.6668, 0.826, 0.6153], ["Si", 0.5039, 0.9981, 0.6148], ["Si", 0.6639, 0.3293, 0.616], ["Si", 0.8331, 0.664, 0.6167], ["Si", 0.8325, 0.1685, 0.6144], ["C", 0.1693, 0.6676, 0.6015], ["C", 0.3338, 0.9991, 0.6029], ["C", 0.1656, 0.165, 0.6019], ["C", 0.3305, 0.4972, 0.6024], ["C", 0.5018, 0.8309, 0.6012], ["C", 0.4984, 0.3308, 0.6016], ["C", 0.6666, 0.6613, 0.6012], ["C", 0.8301, 0.9987, 0.6011], ["C", 0.6663, 0.1661, 0.6007], ["C", 0.8339, 0.4979, 0.6026], ["C", 0.0004, 0.8318, 0.6023], ["C", 0.0007, 0.3332, 0.6011], ["Si", 0.1673, 0.6671, 0.559], ["Si", 0.3331, 0.9998, 0.5595], ["Si", 0.1669, 0.1668, 0.5591], ["Si", 0.3323, 0.4993, 0.5594], ["Si", 0.5003, 0.8327, 0.5589], ["Si", 0.4997, 0.3327, 0.5591], ["Si", 0.6667, 0.6653, 0.5589], ["Si", 0.8322, 0.9997, 0.5587], ["Si", 0.6667, 0.1667, 0.5586], ["Si", 0.8331, 0.4995, 0.5595], ["Si", 0.0001, 0.8327, 0.5592], ["Si", 0.0005, 0.3335, 0.5588], ["C", 0.1667, 0.5, 0.5447], ["C", 0.3333, 0.8333, 0.5447], ["C", 0.1667, 1.0, 0.5447], ["C", 0.3333, 0.3333, 0.5447], ["C", 0.5, 0.6667, 0.5447], ["C", 0.5, 0.1667, 0.5447], ["C", 0.6667, 0.5, 0.5447], ["C", 0.8333, 0.8333, 0.5447], ["C", 0.6667, 1.0, 0.5447], ["C", 0.8333, 0.3333, 0.5447], ["C", 0.0, 0.6667, 0.5447], ["C", 0.0, 0.1667, 0.5447], ["Si", 0.1667, 0.5, 0.5022], ["Si", 0.3333, 0.8333, 0.5022], ["Si", 0.1667, 1.0, 0.5022], ["Si", 0.3333, 0.3333, 0.5022], ["Si", 0.5, 0.6667, 0.5022], ["Si", 0.5, 0.1667, 0.5022], ["Si", 0.6667, 0.5, 0.5022], ["Si", 0.8333, 0.8333, 0.5022], ["Si", 0.6667, 1.0, 0.5022], ["Si", 0.8333, 0.3333, 0.5022], ["Si", 0.0, 0.6667, 0.5022], ["Si", 0.0, 0.1667, 0.5022], ["C", 0.1667, 0.6667, 0.4881], ["C", 0.3333, 0.0, 0.4881], ["C", 0.1667, 0.1667, 0.4881], ["C", 0.3333, 0.5, 0.4881], ["C", 0.5, 0.8333, 0.4881], ["C", 0.5, 0.3333, 0.4881], ["C", 0.6667, 0.6667, 0.4881], ["C", 0.8333, 0.0, 0.4881], ["C", 0.6667, 0.1667, 0.4881], ["C", 0.8333, 0.5, 0.4881], ["C", 0.0, 0.8333, 0.4881], ["C", 0.0, 0.3333, 0.4881], ["Si", 0.1667, 0.6667, 0.4457], ["Si", 0.3333, 0.0, 0.4457], ["Si", 0.1667, 0.1667, 0.4457], ["Si", 0.3333, 0.5, 0.4457], ["Si", 0.5, 0.8333, 0.4457], ["Si", 0.5, 0.3333, 0.4457], ["Si", 0.6667, 0.6667, 0.4457], ["Si", 0.8333, 0.0, 0.4457], ["Si", 0.6667, 0.1667, 0.4457], ["Si", 0.8333, 0.5, 0.4457], ["Si", 0.0, 0.8333, 0.4457], ["Si", 0.0, 0.3333, 0.4457], ["C", 1.0, 0.5, 0.4317], ["C", 0.1667, 0.8333, 0.4317], ["C", 0.0, 0.0, 0.4317], ["C", 0.1667, 0.3333, 0.4317], ["C", 0.3333, 0.6667, 0.4317], ["C", 0.3333, 0.1667, 0.4317], ["C", 0.5, 0.5, 0.4317], ["C", 0.6667, 0.8333, 0.4317], ["C", 0.5, 1.0, 0.4317], ["C", 0.6667, 0.3333, 0.4317], ["C", 0.8333, 0.6667, 0.4317], ["C", 0.8333, 0.1667, 0.4317], ["Si", 1.0, 0.5, 0.3892], ["Si", 0.1667, 0.8333, 0.3892], ["Si", 0.0, 0.0, 0.3892], ["Si", 0.1667, 0.3333, 0.3892], ["Si", 0.3333, 0.6667, 0.3892], ["Si", 0.3333, 0.1667, 0.3892], ["Si", 0.5, 0.5, 0.3892], ["Si", 0.6667, 0.8333, 0.3892], ["Si", 0.5, 1.0, 0.3892], ["Si", 0.6667, 0.3333, 0.3892], ["Si", 0.8333, 0.6667, 0.3892], ["Si", 0.8333, 0.1667, 0.3892], ["C", 0.1667, 0.6667, 0.375], ["C", 0.3333, 0.0, 0.375], ["C", 0.1667, 0.1667, 0.375], ["C", 0.3333, 0.5, 0.375], ["C", 0.5, 0.8333, 0.375], ["C", 0.5, 0.3333, 0.375], ["C", 0.6667, 0.6667, 0.375], ["C", 0.8333, 0.0, 0.375], ["C", 0.6667, 0.1667, 0.375], ["C", 0.8333, 0.5, 0.375], ["C", 0.0, 0.8333, 0.375], ["C", 0.0, 0.3333, 0.375], ["H", 0.1667, 0.6667, 0.351], ["H", 0.3333, 0.0, 0.351], ["H", 0.1667, 0.1667, 0.351], ["H", 0.3333, 0.5, 0.351], ["H", 0.5, 0.8333, 0.351], ["H", 0.5, 0.3333, 0.351], ["H", 0.6667, 0.6667, 0.351], ["H", 0.8333, 0.0, 0.351], ["H", 0.6667, 0.1667, 0.351], ["H", 0.8333, 0.5, 0.351], ["H", 0.0, 0.8333, 0.351], ["H", 0.0, 0.3333, 0.351], ["Si", 0.9967, 0.5016, 0.0003], ["Si", 0.1659, 0.8345, 0.9981], ["Si", 0.0032, 0.0003, 0.0001], ["Si", 0.1651, 0.3401, 0.9998], ["Si", 0.3369, 0.67, 0.9987], ["Si", 0.3337, 0.1672, 0.9998], ["Si", 0.4987, 0.5009, 0.9986], ["Si", 0.6705, 0.8385, 0.0001], ["Si", 0.4999, 0.0004, 0.9999], ["Si", 0.6636, 0.3342, 0.0011], ["Si", 0.8353, 0.6705, 0.9985], ["Si", 0.833, 0.1668, 0.0005], ["C", 0.1674, 0.6678, 0.0124], ["C", 0.3324, 1.0, 0.0134], ["C", 0.1682, 0.1713, 0.0131], ["C", 0.3343, 0.5032, 0.0137], ["C", 0.5014, 0.8353, 0.0137], ["C", 0.4983, 0.3349, 0.0139], ["C", 0.667, 0.6679, 0.0127], ["C", 0.8366, 0.0032, 0.0142], ["C", 0.6668, 0.1673, 0.0141], ["C", 0.8318, 0.5025, 0.0139], ["C", 0.0013, 0.8338, 0.0141], ["C", 0.9974, 0.3351, 0.0141], ["Si", 0.1669, 0.6669, 0.0558], ["Si", 0.3326, 0.9996, 0.0561], ["Si", 0.1671, 0.1676, 0.056], ["Si", 0.3338, 0.5007, 0.0561], ["Si", 0.4999, 0.8333, 0.0562], ["Si", 0.4994, 0.3338, 0.0564], ["Si", 0.6667, 0.6665, 0.0558], ["Si", 0.8339, 0.0006, 0.0565], ["Si", 0.6667, 0.1664, 0.0565], ["Si", 0.833, 0.5007, 0.0564], ["Si", 0.0002, 0.833, 0.0562], ["Si", 0.9994, 0.3335, 0.0565], ["C", 0.1667, 0.5, 0.0705], ["C", 0.3333, 0.8333, 0.0705], ["C", 0.1667, 1.0, 0.0705], ["C", 0.3333, 0.3333, 0.0705], ["C", 0.5, 0.6667, 0.0705], ["C", 0.5, 0.1667, 0.0705], ["C", 0.6667, 0.5, 0.0705], ["C", 0.8333, 0.8333, 0.0705], ["C", 0.6667, 1.0, 0.0705], ["C", 0.8333, 0.3333, 0.0705], ["C", 0.0, 0.6667, 0.0705], ["C", 0.0, 0.1667, 0.0705], ["Si", 0.1667, 0.5, 0.1131], ["Si", 0.3333, 0.8333, 0.1131], ["Si", 0.1667, 1.0, 0.1131], ["Si", 0.3333, 0.3333, 0.1131], ["Si", 0.5, 0.6667, 0.1131], ["Si", 0.5, 0.1667, 0.1131], ["Si", 0.6667, 0.5, 0.1131], ["Si", 0.8333, 0.8333, 0.1131], ["Si", 0.6667, 1.0, 0.1131], ["Si", 0.8333, 0.3333, 0.1131], ["Si", 0.0, 0.6667, 0.1131], ["Si", 0.0, 0.1667, 0.1131], ["C", 0.1667, 0.6667, 0.1272], ["C", 0.3333, 0.0, 0.1272], ["C", 0.1667, 0.1667, 0.1272], ["C", 0.3333, 0.5, 0.1272], ["C", 0.5, 0.8333, 0.1272], ["C", 0.5, 0.3333, 0.1272], ["C", 0.6667, 0.6667, 0.1272], ["C", 0.8333, 0.0, 0.1272], ["C", 0.6667, 0.1667, 0.1272], ["C", 0.8333, 0.5, 0.1272], ["C", 0.0, 0.8333, 0.1272], ["C", 0.0, 0.3333, 0.1272], ["Si", 0.1667, 0.6667, 0.1696], ["Si", 0.3333, 0.0, 0.1696], ["Si", 0.1667, 0.1667, 0.1696], ["Si", 0.3333, 0.5, 0.1696], ["Si", 0.5, 0.8333, 0.1696], ["Si", 0.5, 0.3333, 0.1696], ["Si", 0.6667, 0.6667, 0.1696], ["Si", 0.8333, 0.0, 0.1696], ["Si", 0.6667, 0.1667, 0.1696], ["Si", 0.8333, 0.5, 0.1696], ["Si", 0.0, 0.8333, 0.1696], ["Si", 0.0, 0.3333, 0.1696], ["C", 1.0, 0.5, 0.1836], ["C", 0.1667, 0.8333, 0.1836], ["C", 0.0, 0.0, 0.1836], ["C", 0.1667, 0.3333, 0.1836], ["C", 0.3333, 0.6667, 0.1836], ["C", 0.3333, 0.1667, 0.1836], ["C", 0.5, 0.5, 0.1836], ["C", 0.6667, 0.8333, 0.1836], ["C", 0.5, 1.0, 0.1836], ["C", 0.6667, 0.3333, 0.1836], ["C", 0.8333, 0.6667, 0.1836], ["C", 0.8333, 0.1667, 0.1836], ["Si", 1.0, 0.5, 0.2261], ["Si", 0.1667, 0.8333, 0.2261], ["Si", 0.0, 0.0, 0.2261], ["Si", 0.1667, 0.3333, 0.2261], ["Si", 0.3333, 0.6667, 0.2261], ["Si", 0.3333, 0.1667, 0.2261], ["Si", 0.5, 0.5, 0.2261], ["Si", 0.6667, 0.8333, 0.2261], ["Si", 0.5, 1.0, 0.2261], ["Si", 0.6667, 0.3333, 0.2261], ["Si", 0.8333, 0.6667, 0.2261], ["Si", 0.8333, 0.1667, 0.2261], ["C", 0.1667, 0.6667, 0.2403], ["C", 0.3333, 0.0, 0.2403], ["C", 0.1667, 0.1667, 0.2403], ["C", 0.3333, 0.5, 0.2403], ["C", 0.5, 0.8333, 0.2403], ["C", 0.5, 0.3333, 0.2403], ["C", 0.6667, 0.6667, 0.2403], ["C", 0.8333, 0.0, 0.2403], ["C", 0.6667, 0.1667, 0.2403], ["C", 0.8333, 0.5, 0.2403], ["C", 0.0, 0.8333, 0.2403], ["C", 0.0, 0.3333, 0.2403], ["H", 0.1667, 0.6667, 0.2643], ["H", 0.3333, 0.0, 0.2643], ["H", 0.1667, 0.1667, 0.2643], ["H", 0.3333, 0.5, 0.2643], ["H", 0.5, 0.8333, 0.2643], ["H", 0.5, 0.3333, 0.2643], ["H", 0.6667, 0.6667, 0.2643], ["H", 0.8333, 0.0, 0.2643], ["H", 0.6667, 0.1667, 0.2643], ["H", 0.8333, 0.5, 0.2643], ["H", 0.0, 0.8333, 0.2643], ["H", 0.0, 0.3333, 0.2643], ["Ho", 0.4695, 0.1241, 0.6831], ["O", 0.6164, 0.6022, 0.7549], ["Ho", 0.7882, 0.1209, 0.7432], ["O", 0.7084, 0.835, 0.9039], ["O", 0.2643, 0.9366, 0.7907], ["O", 0.1258, 0.689, 0.9029], ["Hf", 0.7105, 0.2192, 0.806], ["O", 0.9572, 0.9702, 0.8463], ["O", 0.6573, 0.3166, 0.6528], ["O", 0.8379, 0.6706, 0.654], ["Ho", 0.1899, 0.6668, 0.6857], ["Ho", 0.5997, 0.5077, 0.8032], ["O", 0.7337, 0.0465, 0.8179], ["O", 0.8334, 0.1691, 0.9619], ["Hf", 0.1306, 0.1052, 0.8745], ["Hf", 0.953, 0.1352, 0.682], ["O", 0.163, 0.8222, 0.6545], ["O", 0.2371, 0.0188, 0.8491], ["O", 0.0073, 0.9085, 0.9033], ["Ho", 0.0132, 0.8635, 0.6809], ["O", 0.0793, 0.1854, 0.9099], ["Ho", 0.5289, 0.2193, 0.8682], ["O", 0.6574, 0.3264, 0.9644], ["Ho", 0.5471, 0.8525, 0.6829], ["O", 0.4766, 0.6431, 0.7066], ["O", 0.5222, 0.8153, 0.7663], ["Hf", 0.3438, 0.1387, 0.8109], ["O", 0.0069, 0.9938, 0.9639], ["O", 0.6673, 0.2151, 0.7131], ["O", 0.3463, 0.6731, 0.9614], ["Ho", 0.97, 0.1362, 0.8118], ["O", 0.8358, 0.612, 0.8976], ["O", 0.64, 0.2298, 0.911], ["O", 0.4073, 0.9835, 0.8958], ["O", 0.2857, 0.3813, 0.7343], ["O", 0.8413, 0.1846, 0.6515], ["O", 0.369, 0.11, 0.7301], ["Ho", 0.9927, 0.5418, 0.757], ["O", 0.3555, 0.2047, 0.9001], ["O", 0.0431, 0.7028, 0.8419], ["Ho", 0.5316, 0.6873, 0.9337], ["O", 0.7811, 0.7535, 0.8038], ["O", 0.3432, 0.6782, 0.653], ["O", 0.6662, 0.8055, 0.6516], ["O", 0.9556, 0.2796, 0.711], ["O", 0.5161, 0.9988, 0.6515], ["Ho", 0.1644, 0.5338, 0.9302], ["O", 0.75, 0.3527, 0.8428], ["O", 0.7318, 0.4069, 0.7757], ["O", 0.5433, 0.3815, 0.7057], ["O", 0.2325, 0.6406, 0.7485], ["Ho", 0.9265, 0.5159, 0.8708], ["O", 0.0213, 0.5086, 0.6522], ["Ho", 0.2671, 0.8255, 0.8639], ["Ho", 0.3252, 0.3475, 0.6849], ["O", 0.34, 0.1675, 0.9624], ["O", 0.1597, 0.3592, 0.9634], ["O", 0.3746, 0.7157, 0.8446], ["Hf", 0.4064, 0.592, 0.7514], ["O", 0.42, 0.5552, 0.7978], ["O", 0.3695, 0.8786, 0.7042], ["Hf", 0.001, 0.7545, 0.9294], ["O", 0.8954, 0.0017, 0.7631], ["Hf", 0.8104, 0.3194, 0.9393], ["Ho", 0.0405, 0.8545, 0.8111], ["Ho", 0.3777, 0.9021, 0.7542], ["O", 0.9796, 0.997, 0.6508], ["O", 0.4317, 0.2853, 0.7767], ["O", 0.9532, 0.3894, 0.9062], ["O", 0.5081, 0.108, 0.8262], ["Ho", 0.3576, 0.4956, 0.8516], ["O", 0.8477, 0.6766, 0.9616], ["O", 0.5927, 0.1175, 0.7669], ["O", 0.1619, 0.8324, 0.961], ["O", 0.1469, 0.2673, 0.8474], ["O", 0.3395, 0.5151, 0.9051], ["O", 0.9754, 0.5675, 0.7106], ["O", 0.1495, 0.3131, 0.6542], ["Ho", 0.5685, 0.7989, 0.8152], ["O", 0.4894, 0.4898, 0.6522], ["O", 0.5933, 0.6331, 0.8474], ["O", 0.9823, 0.4948, 0.9626], ["Hf", 0.8148, 0.7831, 0.7573], ["O", 0.7661, 0.9953, 0.7028], ["Ho", 0.292, 0.3112, 0.9335], ["Ho", 0.8774, 0.0112, 0.9319], ["Hf", 0.5703, 0.2886, 0.7442], ["O", 0.6819, 0.8519, 0.9636], ["O", 0.9727, 0.7342, 0.7669], ["Ho", 0.6545, 0.6086, 0.6873], ["O", 0.488, 0.4982, 0.9613], ["O", 0.5003, 0.0051, 0.9632], ["O", 0.1073, 0.0985, 0.7027], ["O", 0.3325, 0.1732, 0.6542], ["O", 0.9098, 0.284, 0.7835], ["O", 0.1436, 0.0998, 0.7951], ["Hf", 0.4477, 0.1005, 0.9322], ["Ho", 0.8433, 0.3709, 0.6823], ["O", 0.4476, 0.3316, 0.8375], ["Ho", 0.2045, 0.1616, 0.7478], ["Ho", 0.7998, 0.7666, 0.8708], ["O", 0.8427, 0.7695, 0.7128]]}, "definitions": "The barrier for holes is the channel's valence edge less the insulator's, and that for electrons is the insulator's conduction edge less the channel's. By our own rule, the glass's valence edge passes over one filled level for every 20 anions, which in oxides usually puts it 0.2 to 0.7 eV under the highest, and with nitrogen can put it further. Its conduction edge passes over up to as many empty levels that are spread over fewer than ten atoms.", "run_times": ["r²SCAN and HSE06 on the channel's crystal in our DFT code (8 atoms): 8 s on 16 vCPUs (Intel Xeon).", "melt, quench and vibrations of the glass with PET-MAD, 6 runs (98 atoms): 1,692 to 2,451 s each on 4 vCPUs (AMD EPYC).", "r²SCAN relaxation of the glass in our DFT code, 6 runs (98 atoms): 206 to 515 s each on 16 vCPUs (Intel Xeon).", "levels of the glass in our DFT code, once with HSE06 and twice with dielectric-dependent PBE0, 6 runs (98 atoms): 301 to 1,038 s each on 16 vCPUs (AMD EPYC, Intel Xeon).", "melt and quench of the insulator on the channel with PET-MAD, 10 runs (270 atoms): 1,234 to 2,832 s each on 16 vCPUs (AMD EPYC).", "r²SCAN relaxation of the stack in our DFT code, 10 runs (366 atoms): 221 to 665 s each on 16 vCPUs (AMD EPYC, Intel Xeon)."]}